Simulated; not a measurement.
{"formula": "Fe5Ga", "space_group": "Cmmm", "property": "Bader charges", "method": {"name": "r²SCAN, with Bader's analysis of the density", "program": "our DFT code", "known_error": "In our tests on over 100 crystals, our DFT code's and VASP's mean charges of an element differed by 0.01 e in the median, and by about 0.3 e at most, in perchlorates, where our DFT code's match a calculation with all the electrons."}, "notes": ["A Bader charge is not an oxidation state: in a salt it's usually smaller, and in an alloy it also counts how the atoms share the space.", "Our own script averages the atoms' charges, and gives any maximum of the density on a bond between two like atoms of a non-metal or metalloid to those atoms.", "Electrons between the atoms, as in an electride, count as an atom's unless the density has a maximum there.", "The remaining notes are on the crystal's structure and ground state.", "r²SCAN puts the magnetic metals Cr, Fe and Co too low in energy beside many of their compounds, so one that has been made can seem unstable, most of all where that element is among its competing phases.", "r²SCAN can give a metal moments that are too large, or that the real one lacks, and can choose the wrong order."], "structure": {"cell": {"a": 3.978, "b": 11.902, "c": 3.063}, "sites": [["Fe", "2a", 0, 0, 0], ["Fe", "4i", 0, 0.329, 0], ["Fe", "4j", 0, 0.1637, 0.5], ["Ga", "2c", 0.5, 0, 0.5]], "relaxed_in": "r²SCAN", "starting_structure": "a calculated one from the Alexandria database"}, "values": {"mean_charges_e": {"Fe": 0.03, "Ga": -0.14}, "mean_basin_volumes_Å3": {"Fe": 11.9, "Ga": 13.2}}, "ground_state": {"method": "r²SCAN", "program": "our DFT code", "energy_above_hull_meV_per_atom": 23, "magnetic_order": "ferromagnetic"}, "notes_on_the_results": {"notes": ["The remaining notes are on the crystal's structure and ground state.", "The crystal lies 23 meV per atom above another structure of this formula, one built by analogy with a form of Fe₄GaAl, in space group C2/m."]}, "run_times": {"this_property": ["Our DFT code, r²SCAN single point with Bader charges (6 atoms, 1,188 k-points, spin-polarised): 66 s on 4 vCPUs (AMD EPYC)."]}}